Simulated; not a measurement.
{"formula": "Sc6SbP2S3", "space_group": "C2/m", "property": "orbital make-up of the electronic states", "method": {"name": "r²SCAN, with Löwdin's projections of the states", "program": "our DFT code", "known_error": "In our tests on 61 crystals, our DFT code and VASP agreed within 0.05 eV on a centre and 1 point on a share nine times in ten, but another choice of orbitals often changes a share by 10 to 60% of itself, and typically moves a centre by 0.1 eV, or by 0.3 for an early metal's d and 0.7 for a metal's p."}, "notes": ["Our DFT code projects the states on free atoms' orbitals, made orthogonal by Löwdin's method, and our own script averages over energy, so counts and shares are approximate.", "A shell's centre is the mean energy of the middle 80% of its filled states, over all its element's atoms, and its marks are the means around their 10% and 90% points. Its count includes its share of the bonds, so a formally empty shell has one too.", "Energies are from the Fermi level, and states are counted down to −17 eV. A shell may have gaps between its marks, so its centre is a mean and needn't be a level. Weight in a distant band can pull a mark far out, and the centre too.", "Densities of states are of both spins, and are converged to about 5%, except beside narrow peaks and in dips. Those at the Fermi level are averaged over about 0.1 eV, so beside a steep edge they take in its tail.", "The rest of the states lies in shells that aren't named, such as most elements' outer s, or in no orbital, as between the atoms. Most metals' empty p shells aren't projected on, so their neighbours' counts and shares take in part of that weight.", "The d shell of Sc is wide enough to take in part of the neighbours' states, so its weight in the filled states and at the Fermi level can be too high.", "These states are calculated without spin–orbit coupling, which would split Sb 5p."], "values": {"filled_shells": {"Sc 3d": {"electrons_per_atom": 1.9, "centre_eV": -3.33, "lower_mark_eV": null, "upper_mark_eV": -0.4}, "Sb 5s": {"electrons_per_atom": 1.5, "centre_eV": -10.03, "lower_mark_eV": -10.6, "upper_mark_eV": -8.3}, "Sb 5p": {"electrons_per_atom": 4.0, "centre_eV": -2.98, "lower_mark_eV": -5.3, "upper_mark_eV": -1.6}, "P 3p": {"electrons_per_atom": 4.1, "centre_eV": -3.55, "lower_mark_eV": -5.2, "upper_mark_eV": -2.5}, "S 3p": {"electrons_per_atom": 4.8, "centre_eV": -5.23, "lower_mark_eV": -6.3, "upper_mark_eV": -3.7}}, "states_at_the_fermi_level_per_eV_per_atom": 0.37, "mean_states_per_eV_per_atom_in_ranges_from_the_fermi_level": {"−1.5 to 0 eV": 0.19, "−0.3 to 0 eV": 0.33, "0 to 0.3 eV": 0.4, "0 to 1.5 eV": 0.77}, "shares_at_the_fermi_level_percent": {"Sc 3d": 84, "S 3p": 4, "Sb 5p": 3, "P 3p": 2, "the rest": 7}, "states_at_the_fermi_level_per_eV_per_atom_of_its_element": {"Sc 3d": 0.63, "Sb 5s": 0.004, "Sb 5p": 0.13, "P 3p": 0.048, "S 3p": 0.058}}, "structure": {"cell": {"a": 16.542, "b": 3.78, "c": 7.637, "beta": 103.09}, "sites": [["Sc", "4i", 0.1708, 0, 0.5784], ["Sc", "4i", 0.175, 0, 0.1014], ["Sc", "4i", 0.4957, 0, 0.7264], ["Sb", "2a", 0, 0, 0], ["P", "4i", 0.3324, 0, 0.6638], ["S", "2c", 0, 0, 0.5], ["S", "4i", 0.3352, 0, 0.1668]], "relaxed_in": "r²SCAN", "starting_structure": "a calculated one from the Alexandria database"}, "ground_state": {"method": "r²SCAN", "program": "our DFT code", "energy_above_hull_meV_per_atom": 52, "magnetic_order": "none"}, "notes_on_the_results": {"notes": ["Part of Sc 3d lies far down, among the s bands, which pull its lower mark down to −8.5 eV, so that isn't given as a value.", "Within 1.5 eV of the Fermi level the density of states, per eV and atom and averaged over about 0.1 eV, is highest (1.39) at the upper end of that range. Within 1.5 eV of the Fermi level it is lowest (0.097) at −1.10 eV."]}, "run_times": {"this_property": ["Our DFT code, r²SCAN single point with density of states (12 atoms, 500 k-points, 2,916-point k-mesh for the density of states): 82 s on 16 vCPUs (AMD EPYC)."]}}